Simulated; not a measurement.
{"formula": "CeIn3", "space_group": "Pm-3m", "property": "relaxed structure and ground state", "method": {"name": "r²SCANh", "program": "dft", "in_general": "The crystal is relaxed with density functional theory in a plane-wave PAW code, using r²SCANh, a hybrid of r²SCAN with a tenth of exact exchange, with spin. DFT starts from a learned potential's guess (PET-MAD or PET-OMat) where that lies near the starting structure, and from the starting structure too where the guess goes far. A few collinear magnetic orders are tried wherever a moment survives, and the relaxation keeps the starting symmetry unless such an order lowers it. All this is at 0 K, for perfectly ordered crystals, without zero-point energy, spin–orbit coupling, a Hubbard U or long-range dispersion forces. Here r²SCAN relaxes each crystal first and searches its magnetic orders. r²SCANh then relaxes it again on a coarser k-mesh, and its energy is corrected to the usual mesh by the change that r²SCAN shows between the two. That leaves an error of about 2 meV per atom in an insulator, and up to 20 in a metal. Where both functionals give a crystal no moments and a gap of over 0.15 eV, and r²SCAN shows that the coarser mesh displaces its structure, that is corrected in the same way.", "caveats": ["Elemental Ce has several states of the f electrons in r²SCANh, and we haven't checked that the lowest is found. So a formation energy is less sure than usual."]}, "notes": ["Ce's 4f electrons are in the valence. Functionals often place such levels poorly, and we haven't tested r²SCANh on them.", "r²SCANh began from r²SCAN's result, and ran on a coarser k-mesh. Its energy is corrected to the usual mesh by the change that r²SCAN shows between the two, which in a metal leaves it uncertain by 5 to 20 meV per atom.", "Elemental Ce has several states of the f electrons in r²SCANh, and we haven't checked that the lowest is found. So a formation energy is less sure than usual."], "structure": {"cell": {"a": 4.716}, "sites": [["Ce", "1a", 0, 0, 0], ["In", "3c", 0, 0.5, 0.5]], "relaxed_in": "r²SCANh", "starting_structure": "a measured one from the Crystallography Open Database", "before_relaxation": {"space_group": "Pm-3m", "cell": {"a": 4.691}, "sites": [["Ce", "1a", 0, 0, 0], ["In", "3c", 0, 0.5, 0.5]]}}, "values": {"volume_Å3_per_atom": 26.22, "density_g_per_cm3": 7.67, "formation_energy_eV_per_atom": -0.648, "band_gap_eV": 0.0, "magnetic_order": "antiferromagnetic", "net_spin_moment_μB_per_formula_unit": 0.0, "largest_atomic_spin_moment_μB": 1.02}, "measured": ["Measured at an unlisted temperature: a = 4.691 Å (Moshopoulou et al., Acta Crystallographica B, 2006; COD 2100455). The relaxed volume is 1.6% larger."], "notes_on_the_results": {"notes": ["Relaxed CeIn₃: space group Pm-3m, 4 atoms in the primitive cell, 26.22 Å³ per atom, 7.67 g/cm³", "Neighbours: Ce has 12 In at 3.33 Å [cuboctahedron]. In has 4 Ce at 3.33 Å and 8 In at 3.33 Å [cuboctahedron].", "Formation energy: −0.648 eV per atom, from double hcp Ce (space group P6_3/mmc, ferrimagnetic in the lowest state that our search found in r²SCANh; r²SCANh puts this form 228 meV per atom lower than fcc Ce) and tetragonal In (space group I4/mmm).", "Magnetism: antiferromagnetic, with no net moment. Spins are opposed in 2/3 of the Ce–Ce pairs at 4.72 Å and in 2/3 at 6.67 Å. The spins form alternating (110) layers, 3.3 Å apart. The moments within atomic spheres, whose radii are about 0.4 of each atom's shortest bond and so grow with it, are Ce ±1.02 μB. r²SCAN searched the magnetic orders from five collinear starts, and its best with opposed spins was then relaxed in r²SCANh, as were parallel spins. In r²SCANh it lies 10.1 meV per Ce below them, give or take 80 on these k-meshes, which is too little to rank them. In r²SCAN itself, the best order with opposed spins lies 9.7 meV per Ce below parallel spins.", "The d or f electrons can settle in several states. Started with a U on them, they end 109 meV per atom lower than from the usual start, before r²SCANh moves any atom, and that state is given. The U itself isn't in the result.", "This state strains the crystal by up to 0.4%, which is averaged out in the structure above.", "r²SCAN had relaxed the crystal to 25.90 Å³ per atom.", "Band gap (r²SCANh): none, so it is a metal."]}, "run_times": {"this_calculation": ["r²SCAN single point, 14 runs: from 5 s (4 atoms, 500 k-points, light settings) to 99 s (8 atoms, 432 k-points, spin-polarised) on 4 vCPUs (AMD EPYC), summing to 9.2 min.", "r²SCAN relaxation (4 atoms, 500 k-points, spin-polarised, 5 steps): 42 s on 4 vCPUs (AMD EPYC).", "r²SCAN relaxation, 2 runs (spin-polarised, 4 steps): 28 s (8 atoms, 432 k-points) and 32 s (4 atoms, 2,048 k-points) on 16 vCPUs (AMD EPYC).", "r²SCANh single point, 4 runs (8 atoms, 128 k-points, spin-polarised): 2.6 to 6.4 min each on 16 vCPUs, summing to 18 min.", "PBEsol+U single point, 4 runs (8 atoms, 3×3×3 k-mesh, spin-polarised): 4 to 6 s each on 4 vCPUs (AMD EPYC), summing to 19 s.", "PBEsol+U search for the lowest filling of the orbitals, 2 runs (8 atoms, 3×3×3 k-mesh, spin-polarised, light settings): 7 to 22 s each on 4 vCPUs (AMD EPYC).", "r²SCANh relaxation, 2 runs (8 atoms, 128 k-points, spin-polarised, 4 steps): 6.8 to 15 min each on 16 vCPUs.", "Together these used 12 vCPU-hours."]}}